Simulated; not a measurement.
{"formula": "Cs2KAg2F7", "space_group": "I4/mmm", "property": "relaxed structure and formation energy", "method": {"name": "r²SCAN", "program": "dft", "known_error": "On oxides and halides in our tests, it missed measured formation enthalpies by 0.07 eV per atom and volumes by 1% on average. Its competing phases and elements may have used any of our builds. Put on one zero, their energies agreed within 0.13 meV per atom in nine of ten, but about one magnetic run in fifty ended in another state."}, "notes": ["A learned potential took the relaxation's first steps, and DFT finished it. No distortion of lower symmetry was looked for, except any that an order of spins or orbitals brings, so the crystal may be unstable against one.", "The hull is built from a list of measured and predicted phases of these elements, in the same method. Most of those were relaxed by a learned potential and then loosely by DFT, which in a few left the potential's cell as it was.", "In our tests the cohesive energies of 22 transition metals missed by 0.4 eV per atom on average, and a compound carries its elements' errors in proportion.", "The states at the Fermi level are averaged over about 0.1 eV.", "A label such as F1 counts that element's sites, in the structure's order.", "The formation energy is relative to bcc Cs, bcc K, fcc Ag and F₂ molecules.", "Our list of phases has no other structure of this formula, so none was compared."], "caution": "Some of these results are doubtful; see the notes after them.", "values": {"formation_energy_eV_per_atom": -2.2, "energy_above_hull_meV_per_atom": 26, "cohesive_energy_eV_per_atom": 3.38, "band_gap_eV": 0.0, "states_at_fermi_level_per_eV_per_atom": 0.21, "unenhanced_sommerfeld_coefficient_mJ_per_K2_per_mol_of_atoms": 0.51, "density_g_per_cm3": 4.88, "volume_Å3_per_atom": 18.54, "magnetic_order": "none", "dimensions_of_bonding": 3, "is_polar": false, "nearest_neighbours_Å": {"Ag–F": 2.11, "K–F": 2.97, "Cs–F": 3.0}, "neighbours": {"Cs": "9 F (1 at 3.00, 4 at 3.10 and 4 at 3.11 Å)", "K": "12 F (8 at 2.97 and 4 at 3.11 Å) [KF₁₂ cuboctahedron]", "Ag": "6 F (1 at 2.11, 1 at 2.19 and 4 at 2.20 Å) [AgF₆ octahedron]", "F1": "2 Ag at 2.11 Å (180° apart) and 4 K at 3.11 Å", "F2": "1 Ag at 2.19 Å and 5 Cs (1 at 3.00 and 4 at 3.11 Å)", "F3": "2 Ag at 2.20 Å (174° apart), 2 K at 2.97 Å and 2 Cs at 3.10 Å"}, "shortest_distances_of_other_pairs_Å": {"Cs–Ag": 3.74, "K–Ag": 3.76}, "lowest_mixture_of_other_formulas": [{"formula": "CsAgF3", "space_group": "I4/mcm", "share_of_atoms": 0.833, "formation_energy_eV_per_atom": -2.085, "structure_is_from": "the Materials Project"}, {"formula": "KF", "space_group": "Fm-3m", "share_of_atoms": 0.167, "formation_energy_eV_per_atom": -2.929, "structure_is_from": "the Materials Project"}], "energy_above_that_mixture_meV_per_atom": 26}, "structure": {"cell": {"a": 4.4, "c": 22.989}, "sites": [["Cs", "4e", 0, 0, 0.182], ["K", "2a", 0, 0, 0], ["Ag", "4e", 0, 0, 0.4081], ["F", "2b", 0, 0, 0.5], ["F", "4e", 0, 0, 0.3127], ["F", "8g", 0, 0.5, 0.087]], "relaxed_in": "r²SCAN", "before_relaxation": {"source": "a calculated one from the Alexandria database", "space_group": "I4/mmm", "cell": {"a": 4.493, "c": 23.307}, "sites": [["Cs", "4e", 0, 0, 0.1819], ["K", "2a", 0, 0, 0], ["Ag", "4e", 0, 0, 0.4078], ["F", "2b", 0, 0, 0.5], ["F", "4e", 0, 0, 0.3124], ["F", "8g", 0, 0.5, 0.0878]]}}, "notes_on_the_results": {"notes": ["Through its 6 F, Ag shares corners with 5 Ag (Ag–F–Ag 174 to 180°). That count leaves out Cs and K.", "No lower state came from starting with parallel or opposed spins. The first, coarse run had moments, which died in the relaxation.", "By the formula's charges, there are holes on its Ag or its anions, which r²SCAN may spread too far. So the real crystal may have moments or a gap, as most other salts with such holes do in our calculations."]}, "run_times": {"relaxation_and_ground_state": ["The learned potential PET-MAD, first guess at the structure, which DFT may not use (12 atoms): 11 s on 4 vCPUs (AMD EPYC).", "r²SCAN single point, 12 runs: from 9 s to 36 s (both of those: 12 atoms, 100 k-points, spin-polarised, light settings) on 4 vCPUs, summing to 3.6 min.", "r²SCAN single point, 6 runs (24 atoms, spin-polarised, light settings): from 11 s (64 k-points) to 28 s (100 k-points) on 16 vCPUs (Intel Xeon), summing to 98 s.", "r²SCAN relaxation, 2 runs (12 atoms, 243 k-points, spin-polarised, 4 steps): 9 to 17 s each on 16 vCPUs (Intel Xeon).", "r²SCAN single point with band energies (12 atoms, 243 k-points, bands at 127 k-points): 12 s on 16 vCPUs (Intel Xeon).", "Together these used 51 vCPU-minutes."]}}